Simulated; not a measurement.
{"formula": "ThSi", "space_group": "Pnma", "property": "relaxed structure and ground state", "method": {"name": "r²SCAN0", "program": "dft", "in_general": "The crystal is relaxed with density functional theory in a plane-wave PAW code, using r²SCAN0, a hybrid of r²SCAN with a quarter of exact exchange, with spin. DFT starts from a learned potential's guess (PET-MAD or PET-OMat) where that lies near the starting structure, and from the starting structure too where the guess goes far. A few collinear magnetic orders are tried wherever a moment survives, and the relaxation keeps the starting symmetry unless such an order lowers it. All this is at 0 K, for perfectly ordered crystals, without zero-point energy, spin–orbit coupling, a Hubbard U or long-range dispersion forces. Here r²SCAN relaxes each crystal first and searches its magnetic orders. r²SCAN0 then relaxes it again on a coarser k-mesh, and its energy is corrected to the usual mesh by the change that r²SCAN shows between the two. In HSE06, where we tested it, that leaves an error of about 2 meV per atom in an insulator, and up to 20 in a metal. Where both functionals give a crystal no moments and a gap of over 0.15 eV, and r²SCAN shows that the coarser mesh displaces its structure, that is corrected in the same way."}, "notes": ["Thorium has no stable isotope, so this crystal is radioactive.", "r²SCAN0 began from r²SCAN's result, and ran on a coarser k-mesh. Its energy is corrected to the usual mesh by the change that r²SCAN shows between the two, which in a metal leaves it uncertain by 5 to 20 meV per atom."], "structure": {"cell": {"a": 7.92, "b": 4.149, "c": 5.924}, "sites": [["Th", "4c", 0.1784, 0.25, 0.1229], ["Si", "4c", 0.04, 0.25, 0.628]], "relaxed_in": "r²SCAN0", "starting_structure": "a measured one from the Crystallography Open Database", "before_relaxation": {"space_group": "Pnma", "cell": {"a": 7.88, "b": 4.15, "c": 5.89}, "sites": [["Th", "4c", 0.18, 0.25, 0.13], ["Si", "4c", 0.03, 0.25, 0.61]]}}, "values": {"volume_Å3_per_atom": 24.33, "density_g_per_cm3": 8.88, "formation_energy_eV_per_atom": -0.854, "band_gap_eV": 0.0, "magnetic_order": "none"}, "measured": ["Measured at an unlisted temperature: a = 7.880 Å, b = 4.150 Å and c = 5.890 Å (Jacobson et al., Journal of the American Chemical Society 78, 4850, 1956; COD 4124657). The relaxed volume is 1.1% larger. In the measured cell, the relaxed fractional coordinates put every atom within 0.14 Å of its measured place. One Si atom's 2 nearest Si in the measured crystal lie at a mean of 2.49 Å, and in the relaxed one the same atoms lie at a mean of 2.65 Å. Either the calculation or the measurement may be at fault, since published coordinates are often much less sure than the cell."], "notes_on_the_results": {"notes": ["Relaxed ThSi: space group Pnma, 8 atoms in the primitive cell, 24.33 Å³ per atom, 8.88 g/cm³", "Neighbours: Th has 7 Si at 3.05 to 3.23 Å and 6 Th (4 at 3.79 and 2 at 3.80 Å). Si has 2 Si at 2.65 Å (103° apart) and 7 Th at 3.05 to 3.23 Å.", "Formation energy: −0.854 eV per atom, from fcc Th (space group Fm-3m) and Si (space group Fd-3m).", "Magnetism: no moments. No lower state with moments came from a search in r²SCAN.", "r²SCAN had relaxed the crystal to 24.39 Å³ per atom.", "Band gap (r²SCAN0): none, so it is a metal."]}, "run_times": {"this_calculation": ["r²SCAN single point, 12 runs (8 atoms): from 6 s (90 k-points) to 28 s (180 k-points, spin-polarised, light settings) on 4 vCPUs, summing to 3.2 min.", "r²SCAN single point, 2 runs (16 atoms, 90 k-points, spin-polarised, light settings): 8 to 12 s each on 16 vCPUs (AMD EPYC).", "r²SCAN relaxation (8 atoms, 210 k-points, 6 steps): 8 s on 16 vCPUs (AMD EPYC).", "r²SCAN0 relaxation (8 atoms, 90 k-points, 5 steps): 5.5 min on 16 vCPUs (Intel Xeon).", "Together these used 1.8 vCPU-hours."]}}